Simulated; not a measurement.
{"formula": "Y2ZnTe", "space_group": "Cmcm", "property": "relaxed structure and formation energy", "method": {"name": "r²SCAN+rVV10", "program": "dft", "known_error": "On compounds with a large volume per atom in our tests, it missed measured formation enthalpies by 0.06 eV per atom and volumes by 1.7% on average. Its competing phases and elements may have used one too. Put on one zero, their energies agreed within 0.13 meV per atom in nine of ten, but about one magnetic run in fifty ended in another state."}, "notes": ["A learned potential took the relaxation's first steps, and DFT finished it. No distortion of lower symmetry was looked for, except any that an order of spins or orbitals brings, so the crystal may be unstable against one.", "The values with spin–orbit coupling rest on a further run, with no atom moved and the spins started along c. All the others leave it out.", "The hull is built from a list of measured and predicted phases of these elements, in the same method. Most of those were relaxed by a learned potential and then loosely by DFT, which in a few left the potential's cell as it was.", "In our tests the cohesive energies of 22 transition metals missed by 0.4 eV per atom on average, and a compound carries its elements' errors in proportion.", "The states at the Fermi level are averaged over about 0.1 eV.", "A label such as Y1 counts that element's sites, in the structure's order.", "The formation energy is relative to hcp Y (ferromagnetic in r²SCAN+rVV10, unlike the real metal; the moments lower that metal by about 40 meV per Y atom), hcp Zn and trigonal Te.", "Our list of phases has no other structure of this formula, so none was compared."], "caution": "Some of these results are doubtful; see the notes after them.", "structure": {"cell": {"a": 4.184, "b": 23.555, "c": 4.263}, "sites": [["Y", "4c", 0, 0.063, 0.25], ["Y", "4c", 0, 0.3337, 0.25], ["Zn", "4c", 0, 0.4626, 0.25], ["Te", "4c", 0, 0.1955, 0.25]], "relaxed_in": "r²SCAN+rVV10", "before_relaxation": {"source": "a calculated one from the Alexandria database", "space_group": "Cmcm", "cell": {"a": 4.239, "b": 23.586, "c": 4.285}, "sites": [["Y", "4c", 0, 0.0629, 0.25], ["Y", "4c", 0, 0.333, 0.25], ["Zn", "4c", 0, 0.4625, 0.25], ["Te", "4c", 0, 0.1955, 0.25]]}}, "values": {"formation_energy_eV_per_atom": -0.978, "energy_above_hull_meV_per_atom": 22, "cohesive_energy_eV_per_atom": 4.2, "band_gap_eV": 0.0, "states_at_fermi_level_per_eV_per_atom": 0.63, "unenhanced_sommerfeld_coefficient_mJ_per_K2_per_mol_of_atoms": 1.5, "density_g_per_cm3": 5.86, "volume_Å3_per_atom": 26.26, "magnetic_order": "ferromagnetic", "kind_of_order_is_decided_in_this_method": false, "net_moment_μB_per_formula_unit": 0.43, "formation_energy_with_spin_orbit_eV_per_atom": -0.974, "band_gap_with_spin_orbit_eV": 0.0, "dimensions_of_bonding": 3, "is_polar": false, "nearest_neighbours_Å": {"Zn–Zn": 2.77, "Y–Zn": 3.04, "Y–Te": 3.06}, "neighbours": {"Y1": "6 Zn (4 at 3.05 and 2 at 3.16 Å), 1 Te at 3.12 Å and 6 Y (2 at 3.65 and 4 at 3.85 Å)", "Y2": "1 Zn at 3.04 Å, 5 Te (4 at 3.06 and 1 at 3.25 Å) and 4 Y at 3.85 Å", "Zn": "2 Zn at 2.77 Å and 7 Y (1 at 3.04, 4 at 3.05 and 2 at 3.16 Å)", "Te": "6 Y (4 at 3.06, 1 at 3.12 and 1 at 3.25 Å) [TeY₆ octahedron, angles 77 to 103°]"}, "lowest_mixture_of_other_formulas": [{"formula": "Y6ZnTe5", "space_group": "C2/m", "share_of_atoms": 0.6, "formation_energy_eV_per_atom": -1.411, "structure_is_from": "Alexandria"}, {"formula": "YZn", "space_group": "Pm-3m", "share_of_atoms": 0.4, "formation_energy_eV_per_atom": -0.383, "structure_is_from": "the Materials Project"}], "energy_above_that_mixture_meV_per_atom": 22}, "notes_on_the_results": {"notes": ["Through its 1 Te, Y1 shares corners with 5 Y (Y–Te–Y 77 to 180°). Through its 5 Te, Y2 shares edges with 8 Y, and corners with 9 Y (Y–Te–Y 77 to 180°). That count leaves out Zn.", "The relaxed crystal is itself among the listed phases, one from Alexandria.", "The magnetic order is undecided, since the lowest states are too close to rank with confidence. DFT often gives a metal weak moments that the real one lacks, so this one's may not be real.", "Its states at the Fermi level have no value with spin–orbit coupling, since the ground state and the further runs with it and without it don't all have the same net moment, which may or may not be the coupling's doing."]}, "run_times": {"relaxation_and_ground_state": ["The learned potential PET-MAD, first guess at the structure, which DFT may not use (8 atoms): 12 s on 4 vCPUs (AMD EPYC).", "r²SCAN+rVV10 single point, 6 runs (8 atoms): from 10 s (160 k-points, light settings) to 49 s (160 k-points, spin-polarised, light settings) on 4 vCPUs (AMD EPYC), summing to 2.4 min.", "r²SCAN+rVV10 single point, 5 runs: from 9 s (8 atoms, 480 k-points) to 34 s (16 atoms, 144 k-points, spin-polarised, light settings) on 16 vCPUs (AMD EPYC), summing to 1.8 min.", "r²SCAN+rVV10 relaxation, 4 runs (8 atoms): from 12 s (243 k-points, 5 steps) to 40 s (480 k-points, spin-polarised, 5 steps) on 16 vCPUs (AMD EPYC), summing to 99 s.", "r²SCAN+rVV10 single point (8 atoms, 160 k-points, spin-polarised, light settings): 1.9 min on 4 vCPUs (AMD EPYC).", "r²SCAN+rVV10 single point with band energies (8 atoms, 480 k-points, bands at 254 k-points, spin-polarised): 37 s on 16 vCPUs (AMD EPYC).", "r²SCAN+rVV10 single point with density of states, 2 runs (8 atoms, 100 k-points, 800-point k-mesh for the density of states, spin-polarised): 29 to 31 s each on 16 vCPUs (AMD EPYC).", "r²SCAN+rVV10+SOC single point with density of states (8 atoms, 100 k-points, 800-point k-mesh for the density of states): 3.2 min on 16 vCPUs (AMD EPYC).", "Together these used 2.5 vCPU-hours."]}}